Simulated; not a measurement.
{"formula": "Ba2DyBiO6", "space_group": "Fm-3m", "property": "band gap", "method": {"name": "HSE06, without phonons or spin–orbit coupling, but for the values that name the coupling", "program": "our DFT code", "known_error": "In our tests on six semiconductors with 4f electrons in the core, HSE06's gap was narrower than the measured one, mostly an edge of absorption, by 0.35 eV on average and by up to 0.6."}, "notes": ["Real 4f levels can lie within the gap, and absorb light below it.", "The remaining notes are on the crystal's structure and ground state.", "A real form can lie above another if it is made at high pressure or temperature. DFT can also misrank two forms, as r²SCAN puts rutile above anatase, and hcp Co above bcc.", "Dy is calculated as trivalent, with its 4f electrons held in the core, so their moment and levels are left out. Its PAW file is pslibrary's, regenerated with an added f projector that was set by agreement with VASP.", "The ground state's values with spin–orbit coupling are our DFT code's without it, plus the changes that VASP finds in r²SCAN, since our DFT code can't add it with our PAW files that hold 4f electrons in the core."], "values": {"band_gap_eV": 3.77, "gap_type": "direct", "valence_top_at": "Γ", "conduction_bottom_at": "Γ", "least_direct_gap_eV": 3.77, "band_gap_with_spin_orbit_eV": 3.79, "least_direct_gap_with_spin_orbit_eV": 3.79}, "structure": {"cell": {"a": 8.605}, "sites": [["Ba", "8c", 0.25, 0.25, 0.25], ["Dy", "4a", 0, 0, 0], ["Bi", "4b", 0.5, 0.5, 0.5], ["O", "24e", 0.2571, 0, 0]], "relaxed_in": "r²SCAN", "starting_structure": "a measured one from the Crystallography Open Database"}, "ground_state": {"method": "r²SCAN", "program": "our DFT code", "energy_above_hull_meV_per_atom": 6, "band_gap_eV": 2.77, "band_gap_with_spin_orbit_eV": 2.79, "magnetic_order_without_4f_moments": "none"}, "notes_on_the_results": {"notes": ["The gap with spin–orbit coupling is HSE06's, plus the 0.02 eV that the coupling adds to the gap in VASP's r²SCAN on this structure. That is only an estimate. The least direct gap with it is estimated in the same way. The coupling can't be added in our DFT code, since our PAW files with 4f electrons in the core are only scalar-relativistic.", "The remaining notes are on the crystal's structure and ground state.", "The crystal lies 6 meV per atom above another structure of this formula, one built by analogy with a form of Ba₂TbBiO₆, in space group C2/m."]}, "run_times": {"this_property": ["Our DFT code, HSE06 single point (10 atoms, 4×4×4 k-mesh): 14 s on 16 vCPUs (AMD EPYC)."]}}